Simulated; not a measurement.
{"formula": "CaSn5Br12", "space_group": "C2/m", "property": "Mössbauer parameters", "of": {"nucleus": "119Sn"}, "method": {"name": "r²SCAN+rVV10", "program": "dft", "known_error": "In our tests its isomer shifts missed 27 measured ones by 0.12 mm/s on average, and its splittings were typically a quarter off, and too large for tin(II)."}, "notes": ["The parameters are for atoms at rest. Velocities are for the γ ray of 23.87 keV. The splitting has the sign of eQVzz, for the excited level's tabulated quadrupole moment Q of −132 mb (Stone, IAEA, INDC(NDS)-0833, 2021). A site's number counts its element's sites in the structure's order.", "The isomer shift is against CaSnO₃ or SnO₂, from the density at the nucleus by a straight line that is fitted to the measured shifts of 27 sites. How well it ranks similar crystals hasn't been tested.", "Spin–orbit coupling is left out, which can move the gradients at and beside Sn. In our tests it moved some heavy elements' by next to nothing, and Bi's in Bi₂Se₃ by over half.", "The remaining notes are on the crystal's structure and ground state.", "The gap of a halide in r²SCAN+rVV10 is typically 25 to 35% too narrow, by our tests."], "structure": {"cell": {"a": 7.455, "b": 12.914, "c": 12.784, "beta": 101.21}, "sites": [["Ca", "2a", 0, 0, 0], ["Sn", "2d", 0, 0.5, 0.5], ["Sn", "4g", 0, 0.3333, 0], ["Sn", "4h", 0, 0.1671, 0.5], ["Br", "4i", 0.122, 0, 0.3678], ["Br", "4i", 0.281, 0, 0.8721], ["Br", "8j", 0.2044, 0.1617, 0.128], ["Br", "8j", 0.1224, 0.3336, 0.3664]], "relaxed_in": "r²SCAN+rVV10", "starting_structure": "a calculated one from the Alexandria database"}, "values": {"sites": {"Sn1": {"isomer_shift_mm_per_s": 4.27, "quadrupole_splitting_mm_per_s": -0.16, "Vzz_1e21_V_per_m2": 1.92, "asymmetry": 0.09, "Vzz_axis": "at 56° to its shortest bond (to Br)"}, "Sn2": {"isomer_shift_mm_per_s": 4.26, "quadrupole_splitting_mm_per_s": -0.2, "Vzz_1e21_V_per_m2": 2.45, "asymmetry": 0.0, "Vzz_axis": "at 58° to its shortest bond (to Br)"}, "Sn3": {"isomer_shift_mm_per_s": 4.27, "quadrupole_splitting_mm_per_s": -0.16, "Vzz_1e21_V_per_m2": 1.92, "asymmetry": 0.04, "Vzz_axis": "at 56° to its shortest bond (to Br)"}}, "mean_isomer_shift_mm_per_s": 4.27}, "ground_state": {"method": "r²SCAN+rVV10", "program": "dft", "energy_above_hull_meV_per_atom": 42, "magnetic_order": "none"}, "notes_on_the_results": {"notes": ["By Löwdin's projections, Sn1's valence shell holds 1.98 s and 1.43 p electrons, of which the p orbital along the axis of Vzz holds 0.46 electrons, and the two across it 0.49 each on average; Sn2's valence shell holds 1.97 s and 1.43 p electrons, of which the p orbital along the axis of Vzz holds 0.45 electrons, and the two across it 0.49 each on average; Sn3's valence shell holds 1.98 s and 1.43 p electrons, of which the p orbital along the axis of Vzz holds 0.46 electrons, and the two across it 0.49 each on average. These counts move charge from anions to cations, so they compare only between sites with like neighbours, and to about 0.03 electron. In our tests an imbalance of under 0.2 electron followed the gradient poorly. In a few test crystals an s electron was worth about +3.6 mm/s of shift, and a p electron −0.4."]}, "run_times": {"this_property": ["r²SCAN+rVV10 single point with electric field gradients (18 atoms, 75 k-points): 14 s on 16 vCPUs (Intel Xeon).", "r²SCAN+rVV10 single point (18 atoms, 75 k-points): 20 s on 16 vCPUs (Intel Xeon).", "Together these used 9.1 vCPU-minutes."]}}